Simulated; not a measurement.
{"material": "amorphous Ti₈₉Ta₁₁ oxide", "nominal_atomic_percent": {"O": 67.27, "Ta": 3.6, "Ti": 29.13}, "how_its_cells_were_made": "The learned potential PET-MAD-S 1.6 cooled 6 melts of about 100 atoms (starting temperature 2800 to 3400 K) at 62 to 74 K/ps, with its pressure corrected to DFT's, to 45% of their starting temperature, and then to 300 K in a few ps. VASP, in r²SCAN+rVV10 without spin, then relaxed each glass's atoms and volume at 0 K. Springs kept the hot anions from pairing. So fast a quench leaves more disorder than a real glass has, and the composition may really crystallise or unmix.", "cell": "Number 6 of 6. One cell's values scatter about the glass's.", "atoms_in_the_cell": {"O": 68, "Ta": 4, "Ti": 29}, "structure": {"method": "A learned potential's quench, last relaxed in r²SCAN+rVV10 by our DFT code.", "cubic_cell_side_angstrom": 10.59, "positions_angstrom": {"O": [[4.17, 1.96, 3.95], [6.18, 6.26, 6.79], [8.43, 7.75, 7.34], [5.96, 8.7, 7.86], [1.77, 8.02, 10.19], [3.68, 2.78, 7.13], [9.74, 7.67, 4.87], [8.54, 0.56, 10.53], [10.49, 0.72, 6.08], [3.65, 1.97, 1.27], [5.11, 7.22, 3.72], [4.96, 0.08, 6.32], [9.83, 2.48, 4.37], [7.76, 8.43, 9.91], [0.05, 9.43, 8.42], [2.97, 6.9, 8.54], [1.26, 1.02, 3.08], [10.0, 3.9, 9.6], [1.84, 9.08, 4.62], [2.63, 3.53, 9.81], [7.89, 0.39, 5.57], [10.44, 6.64, 8.57], [2.08, 1.29, 8.72], [1.83, 3.21, 4.92], [0.51, 2.01, 0.24], [5.09, 10.43, 1.41], [7.4, 6.19, 3.22], [7.91, 0.08, 7.99], [3.47, 5.33, 6.44], [5.53, 7.53, 0.89], [1.02, 7.14, 6.46], [6.78, 5.21, 1.09], [4.74, 1.34, 9.38], [3.29, 8.31, 1.62], [1.3, 3.89, 7.52], [1.85, 3.73, 1.96], [0.86, 7.53, 2.48], [10.17, 1.55, 8.38], [6.92, 8.63, 5.27], [2.28, 9.29, 7.38], [7.59, 3.04, 9.96], [5.95, 2.6, 5.86], [8.29, 3.11, 6.74], [2.17, 10.56, 0.78], [8.94, 6.71, 0.84], [9.16, 0.15, 3.26], [9.02, 2.59, 1.7], [5.83, 3.97, 8.09], [7.05, 8.71, 2.53], [4.48, 4.44, 2.51], [2.38, 0.76, 5.89], [4.27, 9.78, 3.91], [5.81, 4.94, 4.76], [10.05, 4.98, 3.09], [7.89, 5.72, 9.18], [8.17, 5.57, 5.63], [4.94, 3.91, 10.41], [0.57, 5.65, 0.58], [10.23, 9.25, 0.48], [10.46, 5.0, 5.87], [5.27, 6.53, 9.17], [3.13, 5.89, 0.73], [1.76, 5.87, 4.19], [4.07, 7.95, 6.06], [6.38, 2.67, 2.1], [4.07, 9.22, 9.77], [7.68, 3.52, 3.98], [6.7, 0.65, 3.39]], "Ta": [[1.14, 0.25, 7.55], [6.3, 4.49, 2.86], [3.86, 7.38, 10.33], [4.91, 8.65, 2.52]], "Ti": [[9.78, 5.72, 10.01], [6.72, 4.13, 6.4], [6.49, 6.74, 4.88], [1.81, 4.75, 5.89], [3.48, 4.14, 0.98], [3.36, 9.52, 5.55], [1.74, 1.76, 1.51], [1.26, 8.84, 1.1], [9.17, 2.26, 10.52], [0.99, 2.98, 8.99], [7.37, 7.06, 1.48], [0.95, 7.56, 4.39], [1.33, 7.82, 8.23], [6.65, 9.89, 6.72], [6.62, 4.49, 9.8], [9.07, 9.69, 9.68], [7.08, 7.39, 8.52], [8.3, 1.87, 3.14], [4.36, 1.79, 5.79], [5.1, 1.43, 2.54], [7.76, 9.85, 3.89], [1.01, 5.45, 2.31], [4.36, 6.62, 7.26], [4.21, 2.96, 8.85], [0.96, 1.65, 4.72], [9.33, 4.3, 4.6], [3.93, 0.21, 10.57], [9.64, 6.71, 6.43], [8.81, 1.35, 6.92]]}}, "density": {"method": "The volume that VASP's r²SCAN+rVV10 gave after the learned potential's quench.", "known_error": "It was 4% from the measured density (root mean square) in 45 oxide glasses and dense films.", "g_per_cm3": 4.47}, "thermal_conductivity": {"method": "Calculated by the harmonic theory of Allen and Feldman, in r²SCAN+rVV10 without spin, by our plane-wave PAW DFT code. That relaxed the cell's atoms again at its volume, to 0.003 eV/Å, and found its force constants by perturbation theory, at 500 eV and Γ. They were interpolated to 4×4×4 wavevectors, with the long-ranged forces of the Born charges. A mode's diffusivity sums its couplings to the others by the heat flux, and we gave that sum's delta function a Gaussian's standard deviation of 1.2 meV, which is four spacings of the lower half of the modes. The modes have Bose–Einstein statistics, and the structure is frozen at every temperature. Anharmonicity, the long free paths of sound waves, any electrons' heat and a film's interfaces are left out.", "known_error": "It usually reads low, and it failed its check on films. For about 55 bulk oxide glasses at room temperature, it gave a median 0.8 of the measured value, and 0.65 to 1.1 for eight in ten. About a quarter of those were measured as diffusivities, which we multiplied by our own heat capacities. For 19 oxide and nitride films the median was 0.8 too, but that range was 0.5 to 1.6, and it predicted the changes between one laboratory's films no better than assuming none. In–Zn and In–Ga–Zn oxides read 0.45 to 0.75, and no oxide of Hf or Zr could be checked. Other temperatures are nearly unchecked, and the cold values can be much lower still, as Si₃N₄'s was at 100 K.", "at_300_k_w_per_m_k": 1.03, "along_x_y_and_z_at_300_k_w_per_m_k": [1.03, 1.08, 0.998], "by_temperature_w_per_m_k": {"100 K": 0.459, "150 K": 0.674, "200 K": 0.833, "250 K": 0.949, "300 K": 1.03, "400 K": 1.15, "500 K": 1.21, "600 K": 1.25}}, "dielectric_response": {"method": "Perturbation theory in r²SCAN+rVV10 by our DFT code, on a shifted 2×2×2 mesh, with the ions' part from the harmonic modes at Γ. One soft mode can dominate that part in a cell.", "known_error": "These weren't themselves checked against measurements. In 356 oxide cells both constants were a median 2% above those of a method in VASP, whose static constant erred by about 25% against measured oxides. That one was 1.6 to 1.8 times too high for five of nine films with much La or Zr, and only 0.4 to 0.6 of the four highest measured constants, those of Nb₂O₅, SrTa₂O₆, LaLuO₃ and a bismuth borate.", "electronic_dielectric_constant": 5.36, "static_dielectric_constant": 30.0, "mean_born_charges_e": {"O": -2.65, "Ta": 6.03, "Ti": 5.39}}, "run_times": ["r²SCAN+rVV10 relaxation, perturbation theory with a field and Allen–Feldman sums in our DFT code (101 atoms): 699 s on 16 vCPUs (AMD EPYC)."]}